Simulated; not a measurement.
{"formula": "Ca4GdO(BO3)3", "space_group": "Cm", "property": "relaxed structure and ground state", "method": {"name": "r²SCAN0", "program": "dft", "in_general": "The crystal is relaxed with density functional theory in a plane-wave PAW code, using r²SCAN0, a hybrid of r²SCAN with a quarter of exact exchange, with spin. DFT starts from a learned potential's guess (PET-MAD or PET-OMat) where that lies near the starting structure, and from the starting structure too where the guess goes far. A few collinear magnetic orders are tried wherever a moment survives, and the relaxation keeps the starting symmetry unless such an order lowers it. All this is at 0 K, for perfectly ordered crystals, without zero-point energy, spin–orbit coupling, a Hubbard U or long-range dispersion forces. Here r²SCAN relaxes each crystal first and searches its magnetic orders. r²SCAN0 then relaxes it again on a coarser k-mesh, and its energy is corrected to the usual mesh by the change that r²SCAN shows between the two. In HSE06, where we tested it, that leaves an error of about 2 meV per atom in an insulator, and up to 20 in a metal. Where both functionals give a crystal no moments and a gap of over 0.15 eV, and r²SCAN shows that the coarser mesh displaces its structure, that is corrected in the same way."}, "structure": {"cell": {"a": 8.05, "b": 15.941, "c": 3.545, "beta": 101.35}, "sites": [["Ca", "4b", 0, 0.1127, 0], ["Ca", "4b", 0.123, 0.3174, 0.3292], ["Gd", "2a", 0.3596, 0, 0.6733], ["B", "2a", 0.7343, 0, 0.3733], ["B", "4b", 0.3094, 0.1944, 0.7546], ["O", "2a", 0.1857, 0, 0.0926], ["O", "2a", 0.5605, 0, 0.2772], ["O", "4b", 0.1526, 0.1718, 0.5575], ["O", "4b", 0.3201, 0.4255, 0.421], ["O", "4b", 0.3277, 0.2688, 0.9493], ["O", "4b", 0.4471, 0.1431, 0.7528]], "relaxed_in": "r²SCAN0", "starting_structure": "a measured one from the Crystallography Open Database", "before_relaxation": {"space_group": "Cm", "cell": {"a": 8.078, "b": 15.981, "c": 3.552, "beta": 101.26}, "sites": [["Ca", "4b", 0, 0.1127, 0], ["Ca", "4b", 0.1203, 0.3184, 0.3258], ["Gd", "2a", 0.3585, 0, 0.6737], ["B", "2a", 0.7347, 0, 0.3748], ["B", "4b", 0.3076, 0.1944, 0.7556], ["O", "2a", 0.1844, 0, 0.0949], ["O", "2a", 0.5609, 0, 0.2824], ["O", "4b", 0.151, 0.1724, 0.5591], ["O", "4b", 0.3196, 0.4254, 0.4227], ["O", "4b", 0.3275, 0.2684, 0.951], ["O", "4b", 0.4447, 0.143, 0.7518]]}}, "values": {"volume_Å3_per_atom": 12.39, "density_g_per_cm3": 3.8, "formation_energy_eV_per_atom": -3.251, "band_gap_eV": 7.27, "least_direct_gap_eV": 7.27, "magnetic_order": "antiferromagnetic", "net_spin_moment_μB_per_formula_unit": 0.0, "largest_atomic_spin_moment_μB": 6.88}, "measured": ["Measured at an unlisted temperature: a = 8.078 Å, b = 15.981 Å, c = 3.552 Å and β = 101.26° (Mougel et al., Journal of Materials Chemistry, 1998; COD 7209446). The relaxed volume is 0.8% smaller. In the measured cell, the relaxed fractional coordinates put every atom within 0.03 Å of its measured place."], "notes_on_the_results": {"notes": ["Relaxed Ca₄GdO(BO₃)₃: space group Cm, 18 atoms in the primitive cell, 12.39 Å³ per atom, 3.80 g/cm³", "Neighbours: Ca1 has 6 O at 2.31 to 2.37 Å [CaO₆ octahedron, angles 80 to 101°]. Ca2 has 7 O at 2.32 to 2.84 Å [1 more O at 2.95 Å]. Gd has 6 O at 2.23 to 2.42 Å [GdO₆ octahedron, angles 76 to 104°; 2 more O at 3.19 Å]. B1 and B2 have 3 O at 1.36 to 1.38 Å. O1 has 2 Gd at 2.23 and 2.25 Å and 2 Ca at 2.32 Å. O2 has 1 B at 1.37 Å and 2 Gd at 2.34 and 2.42 Å. O3 and O4 have 1 B at 1.37 Å and 3 Ca at 2.31 to 2.45 Å. O5 has 1 B at 1.36 Å and 4 Ca at 2.33 to 2.84 Å. O6 has 1 B at 1.38 Å, 2 Ca at 2.33 and 2.34 Å and 1 Gd at 2.39 Å. The shortest Ca–B distance is 2.74 Å, Ca–Ca 3.54 Å, Gd–Gd 3.55 Å and Ca–Gd 3.78 Å.", "Formation energy: −3.251 eV per atom, from fcc Ca (space group Fm-3m), hcp Gd (space group P6_3/mmc, antiferromagnetic in the lowest state that our search found in r²SCAN0, unlike the real metal), α-rhombohedral B (space group R-3m) and O₂ molecules.", "Magnetism: antiferromagnetic, with no net moment. Spins are opposed in all of the Gd–Gd pairs at 3.55 Å. The moments within atomic spheres, whose radii are about 0.4 of each atom's shortest bond and so grow with it, are Gd ±6.88 μB. r²SCAN searched the magnetic orders from six collinear starts, and its best with opposed spins was then relaxed in r²SCAN0, as were parallel spins. In r²SCAN0 it lies 0.9 meV per Gd below them, which is too little to rank them. In r²SCAN itself, the best order with opposed spins lies 2.0 meV per Gd below parallel spins.", "r²SCAN had relaxed the crystal to 12.50 Å³ per atom.", "Band gap (r²SCAN0): 7.27 eV, direct. That is in the zone of the magnetic cell, which is twice as large as the crystal's primitive cell and folds its bands. On this structure r²SCAN's gap is 4.97 eV, and direct."]}, "run_times": {"this_calculation": ["r²SCAN single point, 6 runs (spin-polarised): from 29 s (18 atoms, 32 k-points, light settings) to 89 s (36 atoms, 9 k-points) on 4 vCPUs, summing to 5.8 min.", "r²SCAN single point, 10 runs (spin-polarised): from 10 s (36 atoms, 16 k-points, light settings) to 93 s (18 atoms, 192 k-points) on 16 vCPUs, summing to 6.2 min.", "r²SCAN relaxation (18 atoms, 48 k-points, spin-polarised, 7 steps): 54 s on 16 vCPUs (AMD EPYC).", "r²SCAN0 single point, 4 runs (spin-polarised): from 99 s (18 atoms, 18 k-points) to 12 min (36 atoms, 9 k-points) on 16 vCPUs, summing to 22 min.", "PBEsol+U single point, 2 runs (spin-polarised): 9 s (18 atoms, 10 k-points) and 12 s (36 atoms, 6 k-points) on 4 vCPUs (AMD EPYC).", "r²SCAN0 relaxation, 2 runs (spin-polarised, 7 steps): 7.1 min (18 atoms, 18 k-points) and 17 min (36 atoms, 9 k-points) on 16 vCPUs (AMD EPYC).", "r²SCAN single point with band energies, 2 runs (36 atoms, 90 k-points, spin-polarised): 2.0 min (bands at 66 k-points) and 2.1 min (bands at 27 k-points) on 16 vCPUs (AMD EPYC).", "r²SCAN0 single point with band energies (36 atoms, 12 k-points, bands at 2 k-points, spin-polarised): 3.8 min on 16 vCPUs (AMD EPYC).", "Together these used 17 vCPU-hours."]}}